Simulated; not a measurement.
{"material": "amorphous SiO₂/largely crystalline HfO₂ with an oxide layer of 50% Ba and 50% Tl, at 10.9×10¹⁴ cations/cm²", "family": "thinner and thicker dipole layers between amorphous silica and largely crystalline hafnia", "design": {"dopant": "Tl", "codopant": "Ba", "share": 50, "cations": 12}, "added_cations_1e14_per_cm2": {"Ba": 5.44, "Tl": 5.44}, "method": "Learned potentials made this structure. NEP89 quenched the two films, and PET-MAD relaxed them, and then, with every mass set to 25 u, melted the middle of the stack at 5000 K, held it at 3200 K for 4.5 ps, cooled it to 1400 K in 9 ps and then to 100 K, and relaxed it. r²SCAN at 500 eV (PAW, Γ point, dipole correction) then relaxed it for up to 12 steps, towards 0.12 eV/Å. Atoms tagged 0 stayed where the potentials put them, and those tagged 2 moved as one body. The undoped stacks' and crystalline oxides' values were calculated beforehand in the DFT code, with the same PAW files. A threshold shift is the vacuum step of a blank, which is the same stack with a layer of HfO₂, less this stack's. The blank's layer has as many cations as this one. What HSE06 adds to the blank is taken from a blank with eight. No cell was tested for whether bonds still join the silica to the hafnia.", "check_against_measurements": "At this dose the method failed its check. With La, Al and Y, mean shifts from the blank were 0.37 V off, where predicting no shift gives 0.29, though the three came out in the measured order. From the stack with no layer, which wasn't the check's zero, they were 0.20 V off. The measured values were interpolated or scaled from other doses, and the other elements and quantities are unchecked at this one. No measured shift was compared for Ba. No measured shift was compared for Tl.", "limits": "There is no silicon channel, gate metal or fixed charge, and the layer was put at the interface by hand. The potentials have no explicit long-range electrostatics. PET-MAD's energies favour large dipoles more than r²SCAN's do, so it probably exaggerates differences between layers. The slab's free faces can set its gap. The melt's height is fixed by an assumed volume for each oxide, which the added thickness mostly repeats.", "note": "This is one small glass. Its step scatters from glass to glass by 0.6 to 1.2 V, depending on the layer, so only the mean of many is a prediction. A state's shares are as the DFT code divides it among the atoms, and another division would give other shares.", "zero_of_the_shifts": "The blank only adds HfO₂ to HfO₂, which should shift nothing, yet its vacuum step lies 0.41 ± 0.05 V from that of the stack with no layer, for an unknown cause. So the zero of these shifts is unsure by about that much, and those from the blank were mostly more negative than the measured ones.", "threshold_shift_of_all_cells_V": {"mean": -1.543, "standard_error": 0.081, "cells": 124, "mean_from_the_stack_with_no_layer": -1.138}, "r2SCAN": {"vacuum_step_hafnia_less_silica_eV": -1.053, "slab_gap_eV": 2.875, "highest_filled_state_shares": {"Si": 0.0, "O": 0.64, "Hf": 0.03, "Ba": 0.02, "Tl": 0.31}, "lowest_empty_state_shares": {"Si": 0.01, "O": 0.26, "Hf": 0.01, "Ba": 0.09, "Tl": 0.62}, "threshold_shift_V": -0.918, "largest_force_left_eV_per_angstrom": 1.152, "dopants": {"Ba": {"effective_coordination_number": 5.14, "oxygen_bond_angstrom": 2.682, "share_of_its_oxygens_on_Si": 0.62, "share_of_its_oxygens_on_Hf": 0.42}, "Tl": {"effective_coordination_number": 2.45, "oxygen_bond_angstrom": 2.467, "share_of_its_oxygens_on_Si": 0.43, "share_of_its_oxygens_on_Hf": 0.57}}, "Si_O_Si_bridges": 43, "oxygens_on_one_Si": 10, "O_O_bonds": 0}, "structure_from_the_learned_potentials": {"cell_angstrom": [10.5, 10.5, 31.0], "elements": "Si O Si O O Si Si O Si O O O O Si O Si O O O O Si O Si O O Si Si Si O O O O Si O O Si O O O Si O O O Si O Si O O O O O O O Si Si O O O O O O O Si Si Si O Si O O Si O O O Hf O O O Hf Hf O Hf O O O O O O O O O O Hf O O O Hf O O O Hf O O O O O Hf O O O Hf O Hf O Hf Hf O Hf O O O O O Hf Hf O Hf Hf O O O Hf O Hf Hf O O Hf O O O Hf O Hf Hf Ba O O Tl Tl O O O Tl Ba O Ba Tl Tl O Ba O O Ba Tl Ba", "tags": "000011000110111111111010000111101010110101001101010011001110000000001100122111212212122122211111112122112221221221221211122211112212211221222111111111111111111111111", "positions_angstrom": [[4.75, 7.036, 8.774], [2.42, 5.132, 6.028], [0.911, 1.338, 6.293], [9.968, 1.146, 5.524], [6.443, 8.77, 13.288], [7.043, 5.409, 9.314], [4.015, 5.354, 6.406], [6.361, 6.863, 8.984], [9.177, 10.267, 5.957], [10.155, 7.87, 10.084], [3.681, 0.257, 11.939], [8.077, 5.046, 8.127], [4.667, 2.565, 11.181], [3.676, 1.264, 10.72], [7.747, 5.543, 10.798], [6.726, 10.15, 14.122], [0.845, 4.129, 10.608], [8.429, 0.571, 12.0], [4.388, 0.806, 9.322], [1.796, 8.83, 9.96], [1.881, 4.753, 9.52], [4.184, 5.686, 8.015], [0.764, 8.471, 11.255], [8.884, 2.545, 8.239], [4.571, 6.675, 5.618], [6.017, 2.934, 6.381], [1.333, 4.062, 6.622], [7.111, 1.5, 11.723], [1.367, 7.542, 12.339], [3.732, 1.062, 16.548], [0.134, 9.796, 11.976], [9.097, 10.41, 7.597], [4.74, 4.139, 10.767], [2.568, 8.235, 5.637], [0.09, 2.025, 12.023], [8.727, 3.839, 7.266], [6.27, 0.905, 13.0], [6.812, 1.096, 10.125], [7.56, 3.459, 6.176], [5.344, 0.995, 16.563], [10.188, 4.301, 6.628], [5.864, 4.356, 9.612], [1.618, 2.688, 5.787], [0.97, 7.788, 8.99], [1.514, 6.272, 9.091], [9.958, 0.668, 11.507], [4.386, 8.223, 7.714], [2.213, 1.937, 10.513], [6.209, 0.022, 7.633], [9.8, 0.575, 9.929], [0.701, 8.116, 7.455], [10.209, 9.089, 5.437], [2.198, 3.302, 12.881], [1.408, 2.921, 11.582], [6.171, 10.5, 6.003], [0.667, 1.459, 7.893], [5.472, 4.83, 12.081], [3.31, 4.666, 10.308], [4.324, 7.343, 10.254], [5.818, 1.536, 5.542], [7.659, 10.104, 5.427], [1.819, 3.884, 8.143], [4.148, 8.184, 6.091], [5.887, 1.155, 8.742], [1.2, 8.951, 6.151], [4.926, 4.071, 5.988], [9.696, 1.158, 8.483], [5.078, 9.391, 5.502], [8.164, 10.293, 14.777], [7.149, 4.681, 12.118], [1.77, 10.483, 6.163], [5.759, 2.565, 7.952], [2.273, 7.907, 21.849], [4.213, 2.64, 25.149], [0.213, 9.643, 23.56], [4.31, 4.36, 21.657], [9.883, 9.819, 19.9], [3.16, 9.776, 21.484], [6.879, 7.889, 24.046], [1.883, 6.086, 19.863], [4.216, 6.138, 25.148], [3.07, 0.89, 25.571], [7.065, 0.854, 21.908], [5.512, 7.888, 25.518], [9.702, 7.962, 21.615], [0.215, 6.142, 23.56], [5.463, 9.642, 23.562], [10.442, 4.328, 18.055], [0.26, 4.389, 25.515], [7.989, 2.639, 23.757], [7.991, 6.14, 23.755], [0.443, 4.361, 19.92], [4.704, 6.416, 20.305], [7.249, 9.718, 19.961], [1.836, 4.367, 21.865], [3.079, 5.998, 21.462], [6.138, 4.587, 18.265], [9.565, 0.907, 21.919], [8.319, 4.39, 25.568], [8.659, 6.172, 21.532], [5.46, 2.641, 23.562], [3.071, 7.89, 25.57], [9.718, 2.466, 19.923], [7.168, 7.924, 21.915], [0.21, 2.638, 23.558], [9.465, 2.638, 25.145], [3.069, 4.39, 25.573], [4.567, 2.759, 19.726], [5.511, 4.389, 25.518], [9.468, 9.639, 25.149], [1.881, 0.934, 21.96], [9.464, 6.138, 25.145], [0.263, 0.891, 25.517], [5.857, 4.438, 20.251], [1.628, 4.39, 24.044], [2.741, 9.641, 23.758], [0.464, 0.956, 20.475], [5.464, 6.139, 23.561], [4.675, 9.316, 20.259], [7.065, 2.588, 20.053], [7.127, 4.372, 21.94], [8.322, 0.892, 25.573], [4.215, 9.64, 25.147], [6.878, 0.89, 24.047], [6.324, 7.883, 18.094], [8.536, 9.652, 21.525], [6.113, 7.878, 20.077], [4.329, 0.974, 21.494], [2.738, 2.641, 23.76], [2.742, 6.139, 23.758], [3.214, 2.696, 21.311], [5.511, 0.891, 25.52], [1.628, 0.889, 24.043], [0.579, 7.89, 19.938], [1.762, 2.576, 19.894], [7.99, 9.64, 23.764], [1.63, 7.89, 24.044], [9.59, 4.359, 21.538], [8.321, 7.887, 25.572], [0.262, 7.891, 25.516], [6.877, 4.39, 24.044], [7.303, 6.115, 20.048], [5.858, 0.866, 20.141], [8.435, 2.646, 21.552], [3.768, 8.27, 12.391], [5.62, 10.287, 15.371], [9.956, 0.968, 16.929], [9.588, 1.904, 14.776], [7.804, 6.072, 17.627], [7.703, 5.358, 13.423], [9.89, 6.229, 19.893], [1.903, 9.847, 19.942], [4.318, 8.191, 17.138], [1.606, 10.45, 17.308], [0.429, 8.129, 18.021], [7.679, 8.344, 11.014], [4.108, 3.85, 17.338], [0.824, 6.006, 16.652], [5.979, 2.37, 16.016], [8.463, 9.513, 17.389], [7.434, 3.077, 11.883], [5.99, 0.604, 18.022], [8.257, 2.78, 17.709], [6.255, 6.544, 14.683], [4.062, 2.164, 13.956]]}, "structure_after_r2SCAN": {"cell_angstrom": [10.5, 10.5, 31.0], "elements": "Si O Si O O Si Si O Si O O O O Si O Si O O O O Si O Si O O Si Si Si O O O O Si O O Si O O O Si O O O Si O Si O O O O O O O Si Si O O O O O O O Si Si Si O Si O O Si O O O Hf O O O Hf Hf O Hf O O O O O O O O O O Hf O O O Hf O O O Hf O O O O O Hf O O O Hf O Hf O Hf Hf O Hf O O O O O Hf Hf O Hf Hf O O O Hf O Hf Hf O O Hf O O O Hf O Hf Hf Ba O O Tl Tl O O O Tl Ba O Ba Tl Tl O Ba O O Ba Tl Ba", "tags": "000011000110111111111010000111101010110101001101010011001110000000001100122111212212122122211111112122112221221221221211122211112212211221222111111111111111111111111", "positions_angstrom": [[4.75, 7.036, 8.774], [2.42, 5.132, 6.028], [0.911, 1.338, 6.293], [9.968, 1.146, 5.524], [6.419, 8.954, 13.886], [7.1, 5.492, 9.354], [4.015, 5.354, 6.406], [6.361, 6.863, 8.984], [9.177, 10.267, 5.957], [10.315, 7.927, 10.215], [3.667, 0.243, 11.883], [8.077, 5.046, 8.127], [4.648, 2.577, 11.122], [3.651, 1.281, 10.68], [7.79, 5.578, 10.856], [6.78, 10.459, 14.267], [0.821, 4.196, 10.566], [8.449, 0.588, 12.047], [4.372, 0.815, 9.299], [1.901, 8.92, 9.813], [1.896, 4.784, 9.497], [4.184, 5.686, 8.015], [1.003, 8.699, 11.186], [8.884, 2.545, 8.239], [4.571, 6.675, 5.618], [6.017, 2.934, 6.381], [1.333, 4.062, 6.622], [7.148, 1.519, 11.7], [1.548, 7.832, 12.374], [3.791, 1.915, 16.318], [0.294, 9.96, 11.972], [9.097, 10.41, 7.597], [4.761, 4.161, 10.728], [2.568, 8.235, 5.637], [0.01, 2.155, 12.021], [8.727, 3.839, 7.266], [6.284, 0.983, 13.006], [6.805, 1.196, 10.12], [7.56, 3.459, 6.176], [5.4, 1.823, 16.45], [10.188, 4.301, 6.628], [5.936, 4.384, 9.643], [1.618, 2.688, 5.787], [0.97, 7.788, 8.99], [1.511, 6.28, 9.047], [9.95, 0.758, 11.507], [4.386, 8.223, 7.714], [2.176, 1.961, 10.551], [6.209, 0.022, 7.633], [9.822, 0.636, 9.938], [0.701, 8.116, 7.455], [10.209, 9.089, 5.437], [2.132, 3.436, 12.863], [1.358, 2.996, 11.557], [6.171, 10.5, 6.003], [0.667, 1.459, 7.893], [5.475, 4.803, 12.094], [3.307, 4.631, 10.296], [4.16, 7.232, 10.2], [5.818, 1.536, 5.542], [7.659, 10.104, 5.427], [1.819, 3.884, 8.143], [4.148, 8.184, 6.091], [5.887, 1.155, 8.742], [1.2, 8.951, 6.151], [4.926, 4.071, 5.988], [9.696, 1.158, 8.483], [5.078, 9.391, 5.502], [8.296, 10.625, 14.802], [7.153, 4.692, 12.116], [1.77, 10.483, 6.163], [5.759, 2.565, 7.952], [1.829, 8.877, 21.624], [3.798, 3.589, 24.97], [-0.202, 10.592, 23.381], [3.97, 5.287, 21.376], [9.656, 10.577, 19.859], [2.799, 10.754, 21.285], [6.464, 8.839, 23.867], [1.584, 6.972, 19.754], [3.8, 7.088, 24.968], [2.655, 1.84, 25.391], [6.717, 1.853, 21.75], [5.097, 8.837, 25.339], [9.305, 8.814, 21.539], [-0.2, 7.091, 23.381], [5.048, 10.591, 23.383], [10.346, 5.26, 17.924], [-0.155, 5.339, 25.336], [7.574, 3.589, 23.578], [7.576, 7.089, 23.576], [0.176, 5.314, 19.865], [4.326, 7.484, 20.237], [6.981, 10.633, 19.851], [1.509, 5.289, 21.724], [2.768, 6.953, 21.355], [5.602, 5.429, 18.028], [9.231, 1.844, 21.581], [7.904, 5.339, 25.389], [8.218, 7.085, 21.355], [5.045, 3.59, 23.382], [2.656, 8.84, 25.39], [9.469, 3.529, 19.797], [6.759, 8.829, 21.73], [-0.205, 3.588, 23.378], [9.05, 3.588, 24.966], [2.654, 5.34, 25.394], [4.32, 3.513, 19.651], [5.096, 5.338, 25.339], [9.052, 10.588, 24.969], [1.444, 1.842, 21.716], [9.049, 7.088, 24.966], [-0.152, 1.84, 25.338], [5.537, 5.294, 20.042], [1.213, 5.339, 23.865], [2.326, 10.59, 23.579], [0.138, 1.873, 20.045], [5.048, 7.088, 23.382], [4.403, 10.369, 20.099], [6.843, 3.59, 19.872], [6.762, 5.344, 21.766], [7.906, 1.841, 25.394], [3.8, 10.589, 24.968], [6.463, 1.839, 23.868], [5.958, 8.834, 17.888], [8.243, 10.563, 21.419], [5.743, 8.848, 19.894], [3.97, 1.889, 21.466], [2.323, 3.59, 23.58], [2.327, 7.088, 23.579], [2.869, 3.59, 21.234], [5.096, 1.841, 25.34], [1.212, 1.838, 23.864], [0.273, 8.708, 19.892], [1.529, 3.585, 19.732], [7.575, 10.59, 23.585], [1.215, 8.839, 23.865], [9.255, 5.343, 21.44], [7.906, 8.836, 25.393], [-0.153, 8.84, 25.337], [6.462, 5.339, 23.865], [6.914, 7.026, 19.795], [5.551, 1.82, 20.062], [8.158, 3.605, 21.419], [4.149, 8.264, 12.306], [5.778, 10.961, 15.495], [10.058, 1.739, 17.613], [9.552, 2.187, 14.863], [7.273, 6.92, 17.415], [7.692, 5.406, 13.411], [9.518, 7.141, 19.729], [1.711, 10.904, 19.638], [4.433, 8.723, 16.328], [1.645, 11.01, 17.141], [0.258, 8.95, 17.939], [8.961, 7.645, 12.987], [3.316, 4.396, 17.554], [0.26, 6.963, 16.469], [6.141, 2.998, 15.637], [8.31, 10.313, 17.58], [7.482, 3.101, 11.932], [5.996, 1.696, 17.929], [8.239, 3.694, 17.623], [5.643, 5.402, 15.151], [3.978, 2.196, 13.751]]}, "run_times": ["melt and quench of 2 cells with the learned potential PET-MAD, 64 runs (165 atoms): 3,746 to 5,618 s each on 4 vCPUs (AMD EPYC).", "r²SCAN relaxation, 124 runs (165 atoms): 135 to 843 s each on 16 vCPUs (AMD EPYC, Intel Xeon).", "HSE06 single point, 4 runs (165 atoms): 507 to 550 s each on 16 vCPUs (AMD EPYC)."]}